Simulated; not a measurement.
{"formula": "ZrH2", "space_group": "I4/mmm", "property": "optical response and colour of a metal", "method": {"name": "r²SCAN", "program": "dft", "known_error": "In our tests on 21 metals, its reflectance near 633 nm missed the measured one by 4 percentage points in the median, but by 19 to 28 in copper, TiN and AuAl₂, and in an earlier test by 38 in VN."}, "notes": ["The spectrum is that of independent particles, without local fields or spin–orbit coupling. The free electrons' damping isn't calculated, but taken as 0.1 eV. The transitions between bands are smeared by 0.1 eV, and their lifetimes, which would smooth peaks and dips, are left out.", "A reflectance is a flat surface's at normal incidence, and the colour is that of its mirror reflection in daylight. They and ε are means over polarisations. The film is free-standing and has that mean ε, and the sunlight is AM1.5G. The sphere is far smaller than the wavelength, and a value for a range is a mean over photon energy.", "The lowest plasmon is taken as the first energy at which ε₁ rises through zero with an ε₂ under 2, or under 5 if that zero is sharp. The strongest peak of energy loss can lie far higher. Over 8 eV ε₁ often grazes zero, so the plasmon can be many eV wide, and another zero could have counted. Its energy hasn't been tested against measurement."], "structure": {"cell": {"a": 3.521, "c": 4.433}, "sites": [["Zr", "2a", 0, 0, 0], ["H", "4d", 0, 0.5, 0.25]], "relaxed_in": "r²SCAN", "starting_structure": "a measured one, of the deuterated compound, from the Crystallography Open Database"}, "values": {"unscreened_plasma_energy_of_free_electrons_eV": 3.73, "polarisation_of_plasmon_and_onset": "none, as they are those of the mean ε", "lowest_plasmon_eV": 10.88, "interband_onset_eV": null, "reflectance_percent": {"450 nm": 47, "550 nm": 52, "633 nm": 53, "650 nm": 53}, "permittivity_at_633_nm": {"ε1": -0.59, "ε2": 18}, "interband_ε2": {"0.5 eV": 40, "0.75 eV": 35, "1 eV": 29, "1.25 eV": 26, "1.5 eV": 22, "2 eV": 18, "3 eV": 11, "5 eV": 4.4}, "plasmonic_quality_−ε1/ε2_at_633_nm": 0.03, "colour_CIELAB": {"L*": 77, "a*": 0, "b*": 5, "C*": 5}, "sunlight_absorbed_by_an_opaque_piece_percent": 45, "daylight_through_a_10_nm_film_percent": 28, "width_of_hyperbolic_range_eV": 0.0, "absorption_of_a_small_sphere_in_water_um2_per_um3": {"400 to 700 nm": 19, "700 to 1350 nm": 5.9}, "mean_interband_ε2_from_800_to_2500_nm": 30}, "ground_state": {"method": "r²SCAN", "program": "dft", "energy_above_hull_meV_per_atom": 0, "magnetic_order": "none"}, "notes_on_the_results": {"notes": ["The free electrons' plasma energy is 3.73 eV (3.7 across c and 3.8 along c). The mean ε₁ first rises through zero at 0.97 eV, but with an ε₂ of 31 that is too damped to count as a plasmon. The lowest zero that is sharp, or has little loss, is the plasmon at 10.88 eV.", "Up to 8 eV, the mean ε₂ of the transitions between bands has local peaks of 40 at 0.5 eV and 6.4 at 5.7 eV. It is already over 1 at 0.3 eV, the lowest energy that is looked at, so no onset is given. A clear window, in which it stays under 1 just above the plasmon, is looked for only where the plasmon lies under 5 eV.", "At 633 nm, by axis, ε is 0.53 + 17i across c and −2.8 + 19i along c. Depending on the polarisation, it reflects 51% across c and 56% along c, a contrast of 5 points.", "Between 0.5 and 5 eV, a small sphere of it in water absorbs with its most prominent peak at 4.38 eV, where its cross-section for each volume is 68 μm² per μm³ and ε is −2.4 + 6.3i for the polarisation that absorbs most. The sphere's plasmon needs ε₁ near −3.5 and a small ε₂.", "From 4.42 eV to 5.36 eV, ε₁ is negative for one polarisation and positive for another, and that is the widest of several such stretches. But to count as hyperbolic it has to be larger in size than ε₂ in both, and no such range is 0.05 eV wide. Within that stretch it comes nearest at 4.81 eV, where ε is 1.5 + 4.3i across c and −1.7 + 5.0i along c."]}, "run_times": {"this_property": ["r²SCAN single point with independent-particle optics (3 atoms, 13×13×13 k-mesh, 16 empty bands): 1.9 min on 4 vCPUs (AMD EPYC)."]}}